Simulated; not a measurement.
{"formula": "AlNbO4", "space_group": "C2/m", "property": "point defect", "of": {"defect": "interstitial Nb"}, "method": {"name": "DD-RSH-CAM supercell at one k-point, with the atoms held where r²SCAN left them after a search in PBEsol, and corrected for its size", "program": "VASP 6.6.1, with our DFT code for the band gap and the permittivities, and pydefect 0.10.1 for the correction", "known_error": "This sort of defect wasn't checked systematically, but donors' levels deeper than 0.1 eV were 0.4 eV from measured ones on average, and anion vacancies' 0.2 eV."}, "notes": ["Charges from +5 to −1 were calculated, in a supercell of 96 atoms whose images lie 9.9 Å apart. There, at one mean-value k-point, away from Γ, VASP relaxed twelve defect structures with PBEsol, and then, with r²SCAN, the best at each charge that the defect held. A relaxation stops, often at its first step in the second functional, once it is predicted to gain under 4 meV more in the first or 8 meV in the second, and that gain is counted. One that runs out of steps may have up to 50 meV left. The size correction (after Kumagai and Oba) uses a static permittivity of 9.6 to 15.5 by axis.", "Each charge's spin was chosen in PBEsol, at a k-point that splits degenerate levels, so a higher one may be the true one. Only its likeliest places were calculated, so a lower one may have been missed. Only the nearest neighbours are listed, so longer bonds may be left out.", "The remaining notes are on the crystal's structure and ground state.", "In a wide-gap oxide of Ti, V, Nb, Ta, Mo or W, the gap in r²SCAN is typically 0 to 15% below the measured edge of absorption, by our tests."], "caution": "Some of these results are doubtful; see the notes after them.", "structure": {"cell": {"a": 12.135, "b": 3.766, "c": 6.482, "beta": 107.77}, "sites": [["Al", "4i", 0.2021, 0, 0.3235], ["Nb", "4i", 0.1047, 0, 0.7369], ["O", "4i", 0.0572, 0, 0.3624], ["O", "4i", 0.1409, 0, 0.0265], ["O", "4i", 0.2631, 0, 0.6418], ["O", "4i", 0.3575, 0, 0.2964]], "relaxed_in": "r²SCAN", "starting_structure": "a calculated one from the Materials Project"}, "values": {"host_band_gap_eV": 6.64, "stable_charges": [5, 4, 3, 2, 1, 0, -1], "transition_levels": [{"charges": "+5/+4", "above_valence_band_eV": 2.53, "below_conduction_band_eV": 4.12}, {"charges": "+4/+3", "above_valence_band_eV": 3.21, "below_conduction_band_eV": 3.43}, {"charges": "+3/+2", "above_valence_band_eV": 4.59, "below_conduction_band_eV": 2.06}, {"charges": "+2/+1", "above_valence_band_eV": 4.9, "below_conduction_band_eV": 1.74}, {"charges": "+1/0", "above_valence_band_eV": 5.25, "below_conduction_band_eV": 1.39}, {"charges": "0/-1", "above_valence_band_eV": 5.64, "below_conduction_band_eV": 1.0}]}, "ground_state": {"method": "r²SCAN", "program": "our DFT code", "energy_above_hull_meV_per_atom": 0, "magnetic_order": "none"}, "notes_on_the_results": {"notes": ["VASP then ran DD-RSH-CAM on seven of the defect's structures and on the perfect cell, with the atoms held. Those are the states that were stable in r²SCAN or might become so, and the hybrid hasn't tested any other charge. The valence-band top is the perfect cell's highest level, moved by r²SCAN's step from its k-point to the true top, and the gap of 6.6 eV is DD-RSH-CAM's by our DFT code. DD-RSH-CAM's share of exact exchange falls from 100% at short range to 26% at long range, which is the inverse of the crystal's electronic permittivity, and is half way between at 0.3 Å. Where a band edge is made of d levels whose shell isn't full, DD-RSH-CAM's gap can be far too wide: by 1 to 3 eV in the monoxides from MnO to NiO (Liu et al., 2020, J. Phys.: Condens. Matter 32, 015502). In our tests it is 0.7 eV too wide in TiO₂, whose shell is empty, and in LiCoO₂, whose cobalt has no moment, it is 6.5 eV where HSE06 gives 4.2.", "As the Fermi level rises through the gap, the defect's charge goes from +5 to +4, then +3, then +2, then +1, then 0, then −1. (+5/+4) lies 2.53 eV above the valence-band top and 4.12 eV below the conduction-band bottom. (+4/+3) lies 3.21 eV above the valence-band top and 3.43 eV below the conduction-band bottom. (+3/+2) lies 4.59 eV above the valence-band top and 2.06 eV below the conduction-band bottom. (+2/+1) lies 4.90 eV above the valence-band top and 1.74 eV below the conduction-band bottom. (+1/0) lies 5.25 eV above the valence-band top and 1.39 eV below the conduction-band bottom. (0/−1) lies 5.64 eV above the valence-band top and 1.00 eV below the conduction-band bottom.", "Counting from the valence-band top, the study from r²SCAN's energies, in HSE06's gap of 5.1 eV, has (+5/+4) at 1.90 eV; (+4/+3) at 2.33 eV; (+3/+2) at 3.40 eV; (+2/+1) at 3.64 eV; (+1/0) at 4.16 eV; (0/−1) at 4.56 eV. That puts (+5/+4) 3.22 eV, (+4/+3) 2.78 eV, (+3/+2) 1.72 eV, (+2/+1) 1.47 eV, (+1/0) 0.96 eV and (0/−1) 0.55 eV below HSE06's conduction-band bottom.", "At a charge of +3, with two unpaired electrons and 85% of the atoms' spin on one Nb, it has 7 O at 2.17 to 2.30 Å. At a charge of +2, with one unpaired electron and 67% of the atoms' spin on one Nb, it has 7 O at 2.20 to 2.34 Å. At a charge of +4, with one unpaired electron and 89% of the atoms' spin on one Nb, it has 7 O at 2.10 to 2.31 Å. At a charge of +1, it has 4 O at 2.11 to 2.21 Å. At a charge of +5, it has 7 O at 2.01 to 2.37 Å.", "At a charge of +5, DD-RSH-CAM leaves a force of 1.0 eV/Å, net of any in the perfect cell, on an atom, so that state might gain up to some tenths of an eV by relaxing.", "Where Nb has a partly filled d or f shell, its levels are less sure, since its structures and spins are r²SCAN's, and a hybrid too can misplace such a shell. At a charge of +5 the correction for the cell's size is 4.2 eV. It takes the charge as a point, and hasn't been tested here at so high a charge, so what rests on that state is less sure than usual."]}, "run_times": {"this_property": ["Our DFT code, r²SCAN DFPT permittivity and Born charges with their ground state (12 atoms, 72 k-points, further k-points of its own for the field's response): 9 s on 16 vCPUs (AMD EPYC).", "Our DFT code, RPA@r²SCAN dielectric matrix at one q-point with its ground state (12 atoms, 6 k-points, 1,266 empty bands, 150 eV screening cutoff): 16 s on 16 vCPUs (AMD EPYC).", "Our DFT code, DD-RSH-CAM single point (12 atoms, 36 k-points): 15 s on 16 vCPUs (AMD EPYC).", "Our DFT code, DD-RSH-CAM's screened stand-in single point with band energies (12 atoms, 36 k-points, bands at 6 k-points): 38 s on 16 vCPUs (AMD EPYC).", "Our DFT code, r²SCAN single point (12 atoms, 72 k-points): 6 s on 4 vCPUs (AMD EPYC).", "Our DFT code, HSE06 single point with band energies (12 atoms, 36 k-points, bands at 6 k-points): 28 s on 16 vCPUs (AMD EPYC).", "Our DFT code, r²SCAN single point with band energies (12 atoms, 128 k-points, bands at 4 k-points): 8 s on 4 vCPUs (AMD EPYC).", "Our DFT code, r²SCAN DFPT Γ-point phonons, permittivity and Born charges with their ground state (12 atoms, 72 k-points, further k-points of its own for the field's response): 14 s on 16 vCPUs (AMD EPYC).", "pydefect, finite-size charge corrections, 22 runs: 2 to 3 s each on 4 vCPUs, summing to 57 s.", "Its runs, timed or not, include those on the perfect crystal, and the semilocal search for the defect's structures."]}}